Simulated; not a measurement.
{"formula": "GaRhO3", "space_group": "R-3", "property": "relaxed structure and formation energy", "method": {"name": "r²SCAN", "program": "dft", "known_error": "On oxides and halides in our tests, it missed measured formation enthalpies by 0.07 eV per atom and volumes by 1% on average. Its competing phases and elements may have used any of our builds. Put on one zero, their energies agreed within 0.13 meV per atom in nine of ten, but about one magnetic run in fifty ended in another state."}, "notes": ["A learned potential took the relaxation's first steps, and DFT finished it. No distortion of lower symmetry was looked for, except any that an order of spins or orbitals brings, so the crystal may be unstable against one.", "The hull is built from a list of measured and predicted phases of these elements, in the same method. Most of those were relaxed by a learned potential and then loosely by DFT, which in a few left the potential's cell as it was.", "In our tests the cohesive energies of 22 transition metals missed by 0.4 eV per atom on average, and a compound carries its elements' errors in proportion.", "The formation energy is relative to α-Ga, fcc Rh and O₂ molecules.", "In our tests on compounds of Rh, Ir, Pd, Pt or Au with oxygen or a halogen, the gap in r²SCAN was typically 30 to 50% narrower than HSE06's, which may itself be too wide."], "values": {"formation_energy_eV_per_atom": -1.432, "energy_above_hull_meV_per_atom": 70, "cohesive_energy_eV_per_atom": 4.79, "band_gap_eV": 1.77, "gap_is_direct": false, "least_direct_gap_eV": 1.84, "density_g_per_cm3": 7.19, "volume_Å3_per_atom": 10.19, "magnetic_order": "none", "dimensions_of_bonding": 3, "is_polar": false, "nearest_neighbours_Å": {"Ga–O": 1.92, "Rh–O": 2.04}, "neighbours": {"Ga": "6 O (3 at 1.92 and 3 at 2.10 Å) [GaO₆ octahedron, angles 78 to 106°]", "Rh": "6 O (3 at 2.04 and 3 at 2.06 Å) [RhO₆ octahedron, angles 81 to 98°]", "O": "2 Ga at 1.92 and 2.10 Å and 2 Rh at 2.04 and 2.06 Å"}, "shortest_distances_of_other_pairs_Å": {"Ga–Rh": 2.78, "Rh–Rh": 2.95, "Ga–Ga": 3.01}, "lowest_mixture_of_other_formulas": [{"formula": "Ga2O3", "space_group": "C2/m", "share_of_atoms": 0.5, "formation_energy_eV_per_atom": -2.087, "structure_is_from": "the Materials Project"}, {"formula": "Rh2O3", "space_group": "Pbcn", "share_of_atoms": 0.5, "formation_energy_eV_per_atom": -0.894, "structure_is_from": "the Materials Project"}], "energy_above_that_mixture_meV_per_atom": 58}, "structure": {"cell": {"a": 5.081, "c": 13.67}, "sites": [["Ga", "6c", 0, 0, 0.1418], ["Rh", "6c", 0, 0, 0.345], ["O", "18f", 0.0027, 0.3031, 0.7531]], "relaxed_in": "r²SCAN", "before_relaxation": {"source": "a calculated one from the Alexandria database", "space_group": "R-3", "cell": {"a": 5.157, "c": 13.852}, "sites": [["Ga", "6c", 0, 0, 0.1409], ["Rh", "6c", 0, 0, 0.345], ["O", "18f", 0.0011, 0.3018, 0.753]]}}, "notes_on_the_results": {"notes": ["Through its 6 O, Ga shares a face with 1 Rh, edges with 3 Ga, and corners with 9 Rh. Through its 6 O, Rh shares a face with 1 Ga, edges with 3 Rh, and corners with 9 Ga.", "The crystal lies 70 meV per atom above another structure of this formula, one from our own calculations in space group P6_3/mmc. That structure has a formation energy of −1.503 eV per atom and 10.4 Å³ per atom, and is listed with 10 atoms in its primitive cell. On its own mesh of k-points, that structure's gap is 1.9 eV in r²SCAN.", "No moments survive from a start with parallel spins.", "The band gap is indirect, from a point near k = (0.65, −0.4, 0.76) to a point near k = (0.44, −0.29, 1.07). At their nearest, the two edges' k-points lie 0.29 Å⁻¹ apart. The least direct gap lies at a point near k = (0.48, −0.33, 1.03). Here k is in the reciprocal axes of the conventional cell."]}, "run_times": {"relaxation_and_ground_state": ["The learned potential PET-MAD, first guess at the structure, which DFT may not use (10 atoms): 14 s on 4 vCPUs (AMD EPYC).", "r²SCAN single point, 2 runs (10 atoms): 8 s (98 k-points, spin-polarised) and 10 s (432 k-points) on 4 vCPUs (AMD EPYC).", "r²SCAN relaxation (10 atoms, 98 k-points, 6 steps): 10 s on 4 vCPUs (AMD EPYC).", "r²SCAN single point with band energies, 3 runs (10 atoms, 98 k-points): from 8 s (bands at 45 k-points) to 9 s (bands at 92 k-points) on 4 vCPUs (AMD EPYC), summing to 25 s.", "Together these used 4.5 vCPU-minutes."]}}